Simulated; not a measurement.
{"material": "amorphous SiO₂/largely crystalline HfO₂ with an oxide layer of 50% Ca and 50% Ce, at 10.9×10¹⁴ cations/cm²", "family": "thinner and thicker dipole layers between amorphous silica and largely crystalline hafnia", "design": {"dopant": "Ca", "codopant": "Ce", "share": 50, "cations": 12}, "added_cations_1e14_per_cm2": {"Ca": 5.44, "Ce": 5.44}, "method": "Learned potentials made this structure. NEP89 quenched the two films, and PET-MAD relaxed them, and then, with every mass set to 25 u, melted the middle of the stack at 5000 K, held it at 3200 K for 4.5 ps, cooled it to 1400 K in 9 ps and then to 100 K, and relaxed it. r²SCAN at 500 eV (PAW, Γ point, dipole correction) then relaxed it for up to 12 steps, towards 0.12 eV/Å. Atoms tagged 0 stayed where the potentials put them, and those tagged 2 moved as one body. The undoped stacks' and crystalline oxides' values were calculated beforehand in the DFT code, with the same PAW files. A threshold shift is the vacuum step of a blank, which is the same stack with a layer of HfO₂, less this stack's. The blank's layer has as many cations as this one. What HSE06 adds to the blank is taken from a blank with eight. No cell was tested for whether bonds still join the silica to the hafnia.", "check_against_measurements": "At this dose the method failed its check. With La, Al and Y, mean shifts from the blank were 0.37 V off, where predicting no shift gives 0.29, though the three came out in the measured order. From the stack with no layer, which wasn't the check's zero, they were 0.20 V off. The measured values were interpolated or scaled from other doses, and the other elements and quantities are unchecked at this one. No measured shift was compared for Ca. No measured shift was compared for Ce.", "limits": "There is no silicon channel, gate metal or fixed charge, and the layer was put at the interface by hand. The potentials have no explicit long-range electrostatics. PET-MAD's energies favour large dipoles more than r²SCAN's do, so it probably exaggerates differences between layers. The slab's free faces can set its gap. The melt's height is fixed by an assumed volume for each oxide, which the added thickness mostly repeats.", "note": "This is one small glass. Its step scatters from glass to glass by 0.6 to 1.2 V, depending on the layer, so only the mean of many is a prediction. A state's shares are as the DFT code divides it among the atoms, and another division would give other shares.", "zero_of_the_shifts": "The blank only adds HfO₂ to HfO₂, which should shift nothing, yet its vacuum step lies 0.41 ± 0.05 V from that of the stack with no layer, for an unknown cause. So the zero of these shifts is unsure by about that much, and those from the blank were mostly more negative than the measured ones.", "threshold_shift_of_all_cells_V": {"mean": -0.842, "standard_error": 0.06, "cells": 122, "mean_from_the_stack_with_no_layer": -0.416}, "r2SCAN": {"vacuum_step_hafnia_less_silica_eV": -1.189, "slab_gap_eV": 1.443, "highest_filled_state_shares": {"O": 0.86, "Si": 0.0, "Hf": 0.02, "Ca": 0.01, "Ce": 0.1}, "lowest_empty_state_shares": {"O": 0.05, "Si": 0.0, "Hf": 0.0, "Ca": 0.0, "Ce": 0.95}, "threshold_shift_V": -0.362, "largest_force_left_eV_per_angstrom": 0.886, "dopants": {"Ca": {"effective_coordination_number": 5.09, "oxygen_bond_angstrom": 2.395, "share_of_its_oxygens_on_Si": 0.54, "share_of_its_oxygens_on_Hf": 0.38}, "Ce": {"effective_coordination_number": 5.31, "oxygen_bond_angstrom": 2.25, "share_of_its_oxygens_on_Si": 0.17, "share_of_its_oxygens_on_Hf": 0.76}}, "Si_O_Si_bridges": 42, "oxygens_on_one_Si": 12, "O_O_bonds": 0}, "structure_from_the_learned_potentials": {"cell_angstrom": [10.5, 10.5, 30.0], "elements": "O Si Si O O O Si O O O O Si O Si Si O Si Si O O O Si Si O O O O O O O O O Si O O O Si Si O O O Si O O O O Si O Si O Si O O O O Si O O Si Si O O Si Si O O Si O Si O O O Hf O O Hf O O Hf O O O Hf Hf Hf O O Hf O O Hf O O Hf O O O Hf O O O O O O Hf Hf O O O O O O O O O O O Hf Hf O O O O O O Hf Hf O O Hf O O Hf Hf Hf O O O O Hf O Hf Hf Hf O O Ca Ca Ca Ca O Ce Ca Ce O O Ce Ce O O O O O O Ce O O O O O O O Ce Ca", "tags": "110111100111101011111011101101111001010000000011000001100111110010010000122122112221122122111222111111122111211212221221112122122211222221111221111111111111111111111111111111", "positions_angstrom": [[1.535, 2.784, 9.66], [2.097, 8.652, 9.162], [0.545, 3.571, 8.658], [0.772, 3.297, 12.369], [10.295, 4.554, 9.748], [8.142, 2.511, 11.773], [4.39, 4.303, 12.591], [4.433, 6.752, 5.071], [5.133, 9.379, 5.567], [8.646, 9.027, 10.159], [4.866, 5.554, 9.33], [9.523, 5.667, 10.637], [8.897, 2.958, 14.707], [8.955, 9.348, 6.708], [3.981, 1.903, 14.366], [5.259, 4.156, 5.127], [3.193, 7.445, 16.234], [7.1, 9.245, 10.73], [3.869, 8.99, 21.122], [3.917, 3.527, 13.97], [10.347, 0.246, 15.763], [8.358, 6.497, 7.961], [3.705, 0.477, 11.671], [3.282, 3.816, 11.462], [2.491, 1.684, 14.976], [4.256, 7.725, 7.509], [8.789, 6.56, 9.492], [10.26, 6.518, 11.756], [6.817, 6.023, 7.885], [3.804, 3.935, 17.396], [1.839, 8.222, 16.678], [7.165, 0.316, 11.129], [4.812, 10.272, 9.156], [9.848, 2.943, 7.684], [9.446, 10.3, 7.922], [4.446, 1.12, 12.985], [4.066, 5.213, 5.505], [1.909, 2.881, 11.309], [5.896, 3.523, 7.538], [5.955, 1.586, 5.612], [10.474, 4.151, 5.394], [6.244, 3.152, 5.992], [1.408, 8.662, 7.745], [2.59, 8.597, 5.504], [10.284, 9.016, 5.782], [8.441, 7.936, 7.282], [7.251, 3.793, 11.334], [9.67, 0.895, 10.251], [6.064, 0.06, 6.226], [7.864, 3.404, 5.805], [1.165, 8.214, 6.212], [2.559, 4.74, 5.058], [1.379, 4.453, 7.561], [4.62, 0.885, 10.315], [2.29, 1.307, 11.623], [1.242, 4.994, 6.009], [0.971, 6.608, 6.04], [2.765, 7.091, 9.373], [8.615, 0.99, 11.491], [9.836, 9.964, 9.493], [5.847, 9.074, 9.681], [6.913, 3.958, 9.764], [9.262, 3.897, 6.469], [3.867, 6.323, 8.298], [3.315, 9.68, 9.019], [5.434, 0.229, 7.725], [4.122, 8.143, 5.91], [0.764, 9.246, 9.962], [6.134, 4.733, 8.599], [9.126, 5.378, 7.111], [7.634, 10.082, 6.068], [3.843, 5.244, 7.104], [0.325, 2.155, 19.314], [5.605, 7.66, 23.126], [5.604, 10.384, 22.932], [9.136, 3.552, 16.582], [9.104, 7.66, 23.124], [7.356, 5.174, 24.887], [8.802, 0.094, 16.953], [7.365, 3.749, 21.028], [9.107, 10.383, 22.933], [0.354, 2.733, 24.937], [9.104, 3.881, 24.514], [8.986, 5.152, 20.78], [5.689, 5.17, 17.399], [3.854, 5.174, 24.887], [9.102, 2.409, 23.124], [3.884, 7.516, 19.554], [3.854, 7.982, 24.939], [7.354, 2.732, 24.942], [9.148, 10.171, 20.879], [0.33, 1.092, 21.284], [5.293, 8.892, 19.071], [9.106, 9.13, 24.516], [0.355, 7.982, 24.939], [0.355, 10.425, 24.89], [0.206, 4.726, 15.679], [2.245, 5.02, 20.86], [2.344, 8.817, 19.162], [3.873, 0.726, 17.492], [9.176, 6.419, 19.202], [1.881, 0.849, 19.132], [7.444, 9.068, 20.698], [0.353, 5.175, 24.887], [2.105, 3.88, 24.514], [5.718, 4.884, 20.819], [7.359, 6.291, 21.287], [8.196, 6.712, 14.105], [7.354, 10.423, 24.89], [3.905, 6.305, 21.275], [8.039, 1.983, 17.358], [9.106, 5.134, 22.93], [3.826, 1.002, 21.15], [2.105, 10.383, 22.932], [5.605, 5.134, 22.931], [5.605, 2.409, 23.127], [7.427, 1.08, 21.258], [5.605, 3.881, 24.514], [7.354, 6.545, 23.414], [2.193, 6.199, 19.267], [1.716, 3.435, 19.845], [4.003, 3.805, 20.843], [2.105, 2.409, 23.124], [5.786, 1.073, 19.292], [3.855, 2.733, 24.94], [3.854, 1.294, 23.415], [7.469, 2.314, 19.523], [7.355, 7.982, 24.941], [2.104, 5.134, 22.931], [2.105, 9.13, 24.515], [9.3, 3.523, 19.537], [0.362, 5.876, 21.284], [0.354, 6.544, 23.413], [5.605, 9.131, 24.516], [0.353, 1.294, 23.414], [2.104, 7.661, 23.123], [3.854, 10.424, 24.89], [5.234, 1.576, 15.318], [6.619, 7.136, 16.9], [2.115, 10.107, 20.761], [0.273, 9.001, 20.682], [7.354, 1.295, 23.416], [3.854, 6.545, 23.413], [5.58, 10.138, 20.749], [5.895, 3.635, 18.976], [8.314, 4.991, 11.591], [9.8, 4.885, 13.553], [7.161, 1.566, 14.149], [9.094, 8.241, 12.735], [0.294, 1.525, 13.972], [9.166, 0.816, 19.211], [6.261, 6.956, 14.661], [1.829, 0.041, 16.779], [5.481, 10.192, 16.799], [0.424, 2.661, 17.359], [5.643, 6.196, 19.273], [2.211, 4.182, 16.035], [0.563, 7.622, 18.707], [5.918, 3.694, 12.23], [7.643, 4.684, 17.165], [4.615, 5.877, 12.731], [4.001, 6.826, 17.522], [9.592, 8.876, 17.952], [3.558, 9.399, 11.757], [7.397, 7.774, 18.816], [7.391, 10.298, 15.505], [2.75, 6.115, 15.371], [9.173, 0.293, 12.814], [5.574, 5.236, 15.393], [6.858, 8.236, 11.937], [4.322, 8.432, 15.512], [7.237, 9.727, 17.945], [3.87, 2.305, 19.178], [4.578, 7.54, 11.333]]}, "structure_after_r2SCAN": {"cell_angstrom": [10.5, 10.5, 30.0], "elements": "O Si Si O O O Si O O O O Si O Si Si O Si Si O O O Si Si O O O O O O O O O Si O O O Si Si O O O Si O O O O Si O Si O Si O O O O Si O O Si Si O O Si Si O O Si O Si O O O Hf O O Hf O O Hf O O O Hf Hf Hf O O Hf O O Hf O O Hf O O O Hf O O O O O O Hf Hf O O O O O O O O O O O Hf Hf O O O O O O Hf Hf O O Hf O O Hf Hf Hf O O O O Hf O Hf Hf Hf O O Ca Ca Ca Ca O Ce Ca Ce O O Ce Ce O O O O O O Ce O O O O O O O Ce Ca", "tags": "110111100111101011111011101101111001010000000011000001100111110010010000122122112221122122111222111111122111211212221221112122122211222221111221111111111111111111111111111111", "positions_angstrom": [[1.591, 2.746, 9.574], [2.15, 8.641, 9.187], [0.545, 3.571, 8.658], [1.177, 3.404, 12.295], [10.302, 4.508, 9.786], [8.56, 2.618, 11.515], [4.718, 3.919, 12.28], [4.433, 6.752, 5.071], [5.133, 9.379, 5.567], [8.692, 9.023, 10.167], [4.864, 5.51, 9.315], [9.618, 5.721, 10.635], [9.751, 3.177, 14.417], [8.955, 9.348, 6.708], [4.386, 1.475, 14.12], [5.259, 4.156, 5.127], [3.657, 6.634, 15.072], [7.192, 9.242, 10.816], [4.517, 8.181, 20.151], [4.28, 3.047, 13.6], [10.895, -0.579, 14.857], [8.358, 6.497, 7.961], [3.544, 0.208, 11.485], [3.585, 3.556, 11.156], [2.964, 1.403, 14.912], [4.256, 7.725, 7.509], [8.867, 6.571, 9.474], [10.52, 6.534, 11.653], [6.817, 6.023, 7.885], [4.54, 3.184, 16.582], [2.42, 7.537, 15.603], [7.344, 0.325, 11.238], [4.837, 10.189, 9.123], [9.848, 2.943, 7.684], [9.446, 10.3, 7.922], [4.319, 0.37, 12.905], [4.066, 5.213, 5.505], [2.116, 2.823, 11.146], [5.896, 3.523, 7.538], [5.955, 1.586, 5.612], [10.474, 4.151, 5.394], [6.244, 3.152, 5.992], [1.408, 8.662, 7.745], [2.59, 8.597, 5.504], [10.284, 9.016, 5.782], [8.441, 7.936, 7.282], [7.51, 3.766, 11.17], [9.804, 0.876, 10.119], [6.064, 0.06, 6.226], [7.864, 3.404, 5.805], [1.165, 8.214, 6.212], [2.559, 4.74, 5.058], [1.379, 4.453, 7.561], [4.561, 0.766, 10.305], [2.274, 1.23, 11.578], [1.242, 4.994, 6.009], [0.971, 6.608, 6.04], [2.752, 7.046, 9.334], [8.82, 1.048, 11.379], [9.885, 9.909, 9.449], [5.919, 9.101, 9.768], [7.122, 4.033, 9.642], [9.262, 3.897, 6.469], [3.867, 6.323, 8.298], [3.351, 9.664, 8.817], [5.434, 0.229, 7.725], [4.122, 8.143, 5.91], [0.778, 9.199, 9.951], [6.134, 4.733, 8.599], [9.126, 5.378, 7.111], [7.634, 10.082, 6.068], [3.843, 5.244, 7.104], [1.016, 1.429, 18.43], [6.283, 6.856, 22.162], [6.282, 9.58, 21.969], [9.773, 3.404, 16.341], [9.782, 6.856, 22.161], [8.034, 4.37, 23.923], [9.427, -0.412, 16.195], [8.026, 3.012, 20.104], [9.785, 9.579, 21.969], [1.032, 1.929, 23.973], [9.783, 3.077, 23.55], [9.631, 4.465, 19.864], [6.199, 4.498, 16.476], [4.532, 4.371, 23.924], [9.781, 1.606, 22.161], [4.504, 6.796, 18.594], [4.532, 7.179, 23.976], [8.032, 1.928, 23.979], [9.805, 9.398, 19.905], [0.992, 0.399, 20.307], [5.95, 8.132, 18.098], [9.784, 8.326, 23.552], [1.033, 7.178, 23.975], [1.034, 9.621, 23.926], [0.786, 4.851, 16.191], [2.93, 4.244, 19.88], [2.984, 8.083, 18.139], [4.564, -0.339, 16.627], [9.906, 5.886, 18.439], [2.534, 0.135, 18.186], [8.135, 8.302, 19.68], [1.032, 4.371, 23.924], [2.783, 3.076, 23.55], [6.341, 4.135, 19.854], [7.97, 5.536, 20.311], [9.056, 6.761, 13.991], [8.033, 9.619, 23.926], [4.539, 5.529, 20.312], [8.589, 1.579, 16.497], [9.784, 4.33, 21.966], [4.499, 0.199, 20.161], [2.784, 9.579, 21.969], [6.283, 4.33, 21.968], [6.283, 1.605, 22.163], [8.108, 0.301, 20.322], [6.283, 3.077, 23.55], [8.032, 5.741, 22.45], [2.883, 5.435, 18.28], [2.44, 2.792, 18.587], [4.638, 3.006, 19.9], [2.783, 1.605, 22.161], [6.488, 0.316, 18.378], [4.533, 1.929, 23.976], [4.532, 0.49, 22.452], [8.079, 1.603, 18.633], [8.033, 7.178, 23.978], [2.782, 4.33, 21.967], [2.783, 8.326, 23.551], [10.005, 2.879, 18.59], [1.056, 5.019, 20.34], [1.032, 5.74, 22.449], [6.284, 8.327, 23.552], [1.031, 0.49, 22.451], [2.782, 6.857, 22.159], [4.533, 9.62, 23.927], [5.771, 1.172, 14.854], [6.935, 6.652, 15.909], [2.777, 9.317, 19.793], [0.958, 8.293, 19.759], [8.032, 0.491, 22.452], [4.532, 5.741, 22.45], [6.278, 9.337, 19.782], [6.513, 2.899, 18.078], [8.334, 5.111, 11.623], [10.861, 5.177, 13.516], [7.806, 1.821, 14.178], [9.777, 8.69, 13.008], [0.787, 1.509, 13.727], [9.787, 0.178, 18.262], [7.125, 6.256, 13.736], [2.429, -0.723, 15.988], [6.171, 9.33, 15.777], [0.908, 1.989, 16.453], [6.158, 5.502, 18.322], [2.656, 3.726, 15.867], [1.207, 6.842, 17.582], [6.192, 3.265, 11.932], [8.213, 4.521, 16.905], [5.058, 5.473, 12.416], [4.462, 5.908, 16.336], [10.337, 8.314, 17.072], [3.169, 9.166, 11.269], [8.046, 6.941, 17.775], [8.03, 9.951, 14.71], [2.903, 5.371, 14.325], [9.516, 0.519, 12.703], [6.696, 4.311, 14.57], [6.92, 8.186, 11.999], [4.767, 7.556, 14.274], [7.939, 8.976, 16.975], [4.581, 1.471, 18.221], [4.571, 7.51, 11.752]]}, "run_times": ["melt and quench of 2 cells with the learned potential PET-MAD, 64 runs (174 atoms): 2,897 to 6,172 s each on 4 vCPUs (AMD EPYC, Intel Xeon).", "r²SCAN relaxation, 128 runs (174 atoms): 492 to 6,508 s each on 16 vCPUs (AMD EPYC, Intel Xeon).", "HSE06 single point, 3 runs (174 atoms): 1,021 to 1,399 s each on 16 vCPUs (Intel Xeon)."]}